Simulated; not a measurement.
{"formula": "K3Re2NCl10", "space_group": "I4/mmm", "property": "effective masses", "method": {"name": "r²SCAN+rVV10 without spin–orbit coupling or phonons, as the bare bands' conductivity masses, averaged over each edge's carriers at 300 K", "program": "The DFT code and BoltzTraP2 26.3.1", "known_error": "We have no test on magnets or on bands as narrow as its holes', whose masses depend strongly on the functional, and whose real carriers often hop as small polarons."}, "notes": ["A carrier's mass is the harmonic mean over directions.", "The distance to the next band is the least at one k-point, among the states within 0.1 eV of the edge.", "The masses are averaged over magnetic domains.", "Spin–orbit coupling on its heavy atoms can change the masses markedly.", "The moments are held in their order, which a real crystal may have lost at 300 K. Another order, even of nearly the same energy, can halve or double a heavy mass.", "The remaining notes are on the crystal's structure and ground state.", "Without a U, the gap in r²SCAN+rVV10 of a compound with moments on an open d shell can be several times too narrow.", "With spin–orbit coupling a gap in r²SCAN+rVV10 is usually too narrow, so it needn't be nearer the real one than the gap without.", "The magnetic orders were compared without spin–orbit coupling, which is strong on Re, and can change which is lowest.", "r²SCAN+rVV10 can choose the wrong magnetic order, or give one to a crystal that really has none."], "caution": "Some of these results are doubtful; see the notes after them.", "structure": {"cell": {"a": 6.912, "c": 17.307}, "sites": [["K", "2a", 0, 0, 0], ["K", "4d", 0, 0.5, 0.25], ["Re", "4e", 0, 0, 0.3964], ["N", "2b", 0, 0, 0.5], ["Cl", "4e", 0, 0, 0.2546], ["Cl", "16m", 0.2402, 0.2402, 0.3872]], "relaxed_in": "r²SCAN+rVV10", "starting_structure": "a calculated one, made by putting other elements into a structure from the Materials Project or the Crystallography Open Database and relaxing it with the learned potential PET-OMat"}, "values": {"electron_mass_mₑ": 2.5, "electron_masses_by_direction_mₑ": {"in the ab plane": 6.2, "along c": 1.1}, "electron_density_of_states_mass_mₑ": 3.7, "effective_density_of_conduction_states_at_300_K_per_cm3": 1.8e+20, "distance_to_the_next_conduction_band_of_its_spin_eV": 0.03, "hole_mass_mₑ": 8.0, "hole_masses_by_direction_mₑ": {"in the ab plane": 6.0, "along c": 23}, "hole_density_of_states_mass_mₑ": 8.4, "effective_density_of_valence_states_at_300_K_per_cm3": 6.1e+20, "distance_to_the_next_valence_band_of_its_spin_eV": 0.0}, "ground_state": {"method": "r²SCAN+rVV10", "program": "dft", "energy_above_hull_meV_per_atom": 2, "magnetic_order": "antiferromagnetic"}, "notes_on_the_results": {"notes": ["The gap of these bands, 1.13 eV, is well under HSE06's, 2.06, so their edges may be other states than the real ones, or have other shapes.", "The magnetic cell is twice as large as the crystal's primitive cell. That folds the bands, so the next band can be the same one, brought from another wavevector.", "The remaining notes are on the crystal's structure and ground state.", "The ground state's band edges weren't searched for again with spin–orbit coupling, so its gap with that may be too wide."]}, "run_times": {"this_property": ["r²SCAN+rVV10 single point with band energies, 6 runs (32 atoms, 64 k-points, spin-polarised): from 27 s (bands at 1 k-point) to 4.0 min (bands at 320 k-points) on 16 vCPUs (Intel Xeon), summing to 13 min.", "BoltzTraP2, band interpolation and Boltzmann transport (32 atoms, 12 bands, 357 irreducible k-points): 4 s on 4 vCPUs (AMD EPYC).", "Together these used 3.5 vCPU-hours."]}}